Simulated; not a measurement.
{"formula": "As2Se3", "space_group": "P2_1/c", "property": "a dopant's or impurity's charge states, levels and formation energy", "of": {"defect": "H on Se's site", "site": ["Se", "4e", 0.1281, 0.6193, 0.5974]}, "series": ["Guests on Se's site in As2Se3 (P2_1/c)", "H on Se's site in different crystals"], "results": {"r²SCAN+rVV10": {"method": {"name": "r²SCAN+rVV10 supercell at one k-point, searched from several starting structures in PBEsol, corrected for its size, and set against HSE06's band edges, with the energies of the states that are stable or nearly so from a larger supercell of 120 atoms at four k-points", "program": "VASP 6.6.1 for the supercells and the alignment of the band edges, and our DFT code for the host's permittivities, gap in HSE06 and competing phases, with our own scripts for the search, the relaxations and the size correction", "known_error": "As it's run here, 16 levels of single donors were 0.12 eV from measured ones on average, or 39% of their mean depth. It gave no value for 4 more, which may be the harder ones. The tests of the method as it's run here weren't blind: the calculation, and our rules for which values count, were refined after results on those cases had been seen, though nothing was fitted to them. With earlier builds and no larger supercell, a blind test missed our pass mark on 20 donors, whose depths were 0.15 eV from measured ones on average (75% of the mean depth). Formation energies were checked only for 8 interstitial 3d metals in Si, and were 0.43 eV (16%) from measured ones on average, and mostly too low.", "formation_energies": "They are VASP's, all raised by 0.02 eV, which is our DFT code's difference from it on single points at a charge of 0, each with its own elements. That is because VASP's PAW files here are lighter."}, "values": {"host_band_gap_in_HSE06_eV": 2.0, "stable_charges": [1, 0, -1], "transition_levels": [{"charges": "+1/0", "above_valence_band_eV": 0.85, "below_conduction_band_eV": 1.15}, {"charges": "0/-1", "above_valence_band_eV": 1.06, "below_conduction_band_eV": 0.93}], "formation_energy_with_fermi_level_at_valence_band_top_eV": {"+1": 0.82, "0": 1.67, "-1": 2.73}, "formation_energy_with_fermi_level_in_mid_gap_eV": 1.67, "growth_for_these_energies": {"favours_the_defect": "most", "chemical_potentials_from_elements_at_0_K_eV": {"H": -0.71, "Se": -0.23}, "in_equilibrium_with": ["elemental As", "H₂ gas at 1000 K and 1 bar"]}, "unpaired_electrons": {"+1": 0, "0": 1, "-1": 0}, "capture_of_a_carrier": {"check_of_the_relaxation_energy": {"method": "r²SCAN+rVV10 in VASP, on its own structures, corrected for each cell's size", "in_the_first_supercell_at_one_k_point_eV": 0.5}, "charge_before": -1, "captures": "hole", "zero_phonon_line_eV": 1.06, "relaxation_energy_eV": 0.5, "mean_phonon_energy_meV": 10, "huang_rhys_factor": 48.6, "classical_barrier_to_nonradiative_capture_eV": 0.16, "emission_peak_if_radiative_eV": 0.57, "emission_width_at_300_K_eV": 0.38}}, "bader_charges": {"method": "Bader's partition of r²SCAN+rVV10's density in our DFT code, on VASP's structures and spins, in units of e. They are usually much smaller than formal charges.", "by_the_cell's_charge": {"+1": {"guest": -0.22, "atom_that_it_replaces": -0.33, "nearest_neighbours": [{"element": "As", "count": 1, "mean_charge": 0.63, "in_the_perfect_crystal": 0.53}]}, "0": {"guest": -0.22, "atom_that_it_replaces": -0.33, "nearest_neighbours": [{"element": "As", "count": 1, "mean_charge": 0.62, "in_the_perfect_crystal": 0.53}]}, "−1": {"guest": -0.24, "atom_that_it_replaces": -0.33, "nearest_neighbours": [{"element": "As", "count": 1, "mean_charge": 0.52, "in_the_perfect_crystal": 0.53}]}}}, "second_code": {"method": "Our DFT code repeated the stable states in r²SCAN+rVV10 as single points on VASP's structures and spins, with its own PAW files and its own energies of the elements. It then searched each for a lower electronic state, with the spin free and the atoms held. The structures, the band edges, any change in a larger supercell and any hydrogen-like estimate are taken from the first calculation, so those aren't checked.", "levels_above_valence_band": {"(+1/0)": {"VASP_eV": 0.85, "dft_eV": 0.85, "difference_as_percent_of_the_gap": 0.2}, "(0/−1)": {"VASP_eV": 1.06, "dft_eV": 1.07, "difference_as_percent_of_the_gap": 0.5}}, "formation_energy_from_the_elements_in_mid_gap": {"VASP_eV": 1.16, "dft_eV": 1.19, "difference_as_percent": 1.9}, "search_by_charge": {"+1": "It found no state more than 0.05 eV lower.", "0": "It found no state more than 0.05 eV lower.", "−1": "It found no state more than 0.05 eV lower."}}, "g0w0": {"method": "Our DFT code ran G₀W₀ from r²SCAN, without spin–orbit coupling, on the host's own cell, with a k-mesh of 4×2×2, and on the defect's closed shells, with the supercell's 60 sites and one k-point. A closed shell's quasiparticle gives the level with the atoms held, and our own code corrects that for the cell's size, taking its charge as a point. VASP's energy of the relaxation that follows is added where an electron leaves, and subtracted where one arrives. A level that takes several electrons at once is the mean of its steps. These levels weren't converged in the cell's size or checked against measurements, and a d or f level can depend strongly on the functional from which G₀W₀ starts.", "host's_gap_eV": 2.13, "levels": {"(0/−1)": {"r²SCAN+rVV10's_level_as_percent_of_HSE06's_gap": 53, "G₀W₀'s_level_above_its_valence_band_eV": 1.14, "as_percent_of_its_gap": 54, "steps": [{"from_charge": -1, "to_charge": 0, "G₀W₀'s_level_with_the_atoms_held_eV": 0.7, "r²SCAN+rVV10's_relaxation_energy_eV": 0.5, "change_in_a_larger_supercell_eV": -0.06}]}}}}, "HSE06": {"method": {"name": "HSE06 supercell at one k-point, with the atoms relaxed from where r²SCAN+rVV10 left them after a search in PBEsol, and corrected for its size, with r²SCAN+rVV10's changes of energy in a larger supercell of 120 atoms at four k-points", "program": "Our DFT code, after the semilocal runs in VASP 6.6.1, with our own scripts for the search, the relaxations and the size correction", "known_error": "As it's run here, 19 levels of single donors were 0.10 eV from measured ones on average, or 32% of their mean depth. It gave no value for 1 more, which may be the harder ones. The tests of the method as it's run here weren't blind: the calculation, and our rules for which values count, were refined after results on those cases had been seen, though nothing was fitted to them. With an earlier build of VASP, no larger supercell and the atoms held, a blind test missed our pass mark on 20 donors, whose depths were 0.13 eV from measured ones on average (59% of the mean depth)."}, "values": {"host_band_gap_eV": 2.04, "stable_charges": [1, 0, -1], "transition_levels": [{"charges": "+1/0", "above_valence_band_eV": 0.94, "below_conduction_band_eV": 1.1}, {"charges": "0/-1", "above_valence_band_eV": 1.12, "below_conduction_band_eV": 0.91}]}}, "DD-RSH-CAM": {"method": {"name": "DD-RSH-CAM supercell at one k-point, with the atoms relaxed from where r²SCAN+rVV10 left them after a search in PBEsol, and corrected for its size, with r²SCAN+rVV10's changes of energy in a larger supercell of 120 atoms at four k-points", "program": "Our DFT code, after the semilocal runs in VASP 6.6.1, with our own scripts for the search, the relaxations and the size correction", "known_error": "As it's run here, 20 levels of single donors were 0.15 eV from measured ones on average, or 50% of their mean depth, and mostly too deep. The tests of the method as it's run here weren't blind: the calculation, and our rules for which values count, were refined after results on those cases had been seen, though nothing was fitted to them. With an earlier build of VASP, no larger supercell and the atoms held, a blind test missed our pass mark on 17 donors, whose depths were 0.19 eV from measured ones on average (79% of the mean depth)."}, "values": {"host_band_gap_eV": 2.16, "stable_charges": [1, 0, -1], "transition_levels": [{"charges": "+1/0", "above_valence_band_eV": 1.01, "below_conduction_band_eV": 1.15}, {"charges": "0/-1", "above_valence_band_eV": 1.19, "below_conduction_band_eV": 0.96}]}}}, "formation_energy_from_the_elements_in_mid_gap": {"about": "The guest comes from its element at 0 K, and any atom that it replaces returns to its own, so no compound limits their chemical potentials. The Fermi level is in the middle of HSE06's gap, and each method has its own lowest charge there. The elements have r²SCAN's structures and magnetic orders in each method, but for weak moments and moves worth under 0.05 eV, and any change that r²SCAN found in a larger supercell is added in each. Unless it's noted otherwise, the r²SCAN and rev-vdW-DF2 values are VASP's, shifted by our DFT code's difference from it on single points in r²SCAN. The HSE06 value comes from the same code and supercells as its levels, with no dispersion forces. The rev-vdW-DF2 value comes from single points in VASP on r²SCAN's structures and spins, at each charge within 0.5 eV of the lowest in r²SCAN. HSE06's and rev-vdW-DF2's formation energies haven't been checked against measurements. The charge in mid-gap is 0 in r²SCAN+rVV10, 0 in HSE06, +1 in rev-vdW-DF2.", "r²SCAN+rVV10": {"program": "VASP, shifted towards our DFT code", "charge": 0, "energy_eV": 1.19}, "HSE06": {"program": "our DFT code", "charge": 0, "energy_eV": 1.05, "by_charge_with_fermi_level_at_valence_band_top_eV": {"+1": 0.12, "0": 1.05, "−1": 2.17}}, "rev-vdW-DF2": {"program": "VASP, shifted towards our DFT code", "charge": 1, "energy_eV": 1.21}, "agreement": {"on_the_sign": "they agree", "spread_eV": 0.16, "spread_as_percent_of_the_mean_size": 14}}, "explaining_quantities": {"about": "These are for the first supercell, and the charges that came out stable, except those whose energy is only an estimate. Each functional relaxes from the last one's structure, and stops once it's predicted to gain under 8 meV more (16 in r²SCAN, after its first step), so distances may be a few hundredths of an Å off its own minimum, or still the last one's. One k-point can split bonds that should be equal, by as much as 6% for a soft centre in a narrow gap, and so a splitting of that size doesn't show a real distortion. A guest's move off its site may be false too. Orbitals are Kohn–Sham ones at the supercell's one k-point, which misses the band edges, and count from that functional's own valence-band top with no correction for the cell's charge, so they aren't transition levels. The nearest atoms needn't all be bonded.", "host_band_edges_on_r²SCAN+rVV10's_structure_with_the_mean_potentials_aligned": {"r²SCAN+rVV10": {"valence_band_top_eV": 0.0, "conduction_band_bottom_eV": 1.48}, "HSE06": {"valence_band_top_eV": -0.25, "conduction_band_bottom_eV": 1.75}}, "host_static_permittivity_in_r²SCAN_principal_values": [7.4, 12.0, 14.9], "r²SCAN+rVV10": {"moments_and_shares": "within VASP's atomic spheres", "nearest_atoms_of_the_replaced_atom_Å": {"As": [2.4, 2.42]}, "by_charge": {"+1": {"nearest_atoms_Å": {"As": [1.54], "Se": [2.93]}, "guest_off_its_site_Å": 0.84, "largest_move_of_a_host_atom_Å": 0.79, "the_cell's_moment_μB": 0, "highest_filled_orbital": {"eV": -0.15, "percent_on_the_guest": 0}, "lowest_empty_orbital": {"eV": 1.32, "percent_on_the_guest": 0}}, "0": {"nearest_atoms_Å": {"As": [1.55, 2.75]}, "guest_off_its_site_Å": 0.92, "largest_move_of_a_host_atom_Å": 0.15, "the_cell's_moment_μB": 1, "moment_on_the_guest_μB": 0.0, "highest_filled_orbital": {"eV": 0.33, "percent_on_the_guest": 1}, "lowest_empty_orbital": {"eV": 1.29, "percent_on_the_guest": 0}}, "-1": {"nearest_atoms_Å": {"As": [1.53, 2.6]}, "guest_off_its_site_Å": 1.22, "largest_move_of_a_host_atom_Å": 1.09, "the_cell's_moment_μB": 0, "highest_filled_orbital": {"eV": 0.37, "percent_on_the_guest": 0}, "lowest_empty_orbital": {"eV": 1.6, "percent_on_the_guest": 0}}}}, "HSE06": {"moments_and_shares": "Hirshfeld's and Voronoi's, in our DFT code", "nearest_atoms_of_the_replaced_atom_Å": {"As": [2.38, 2.41]}, "by_charge": {"+1": {"nearest_atoms_Å": {"As": [1.52], "Se": [2.92]}, "guest_off_its_site_Å": 0.85, "largest_move_of_a_host_atom_Å": 0.84, "the_cell's_moment_μB": 0, "highest_filled_orbital": {"eV": -0.15, "percent_on_the_guest": 0}, "lowest_empty_orbital": {"eV": 1.86, "percent_on_the_guest": 1}}, "0": {"nearest_atoms_Å": {"As": [1.53, 2.74]}, "guest_off_its_site_Å": 0.91, "largest_move_of_a_host_atom_Å": 0.15, "the_cell's_moment_μB": 1, "moment_on_the_guest_μB": 0.02, "highest_filled_orbital": {"eV": 0.33, "percent_on_the_guest": 4}, "lowest_empty_orbital": {"eV": 1.82, "percent_on_the_guest": 5}}, "-1": {"nearest_atoms_Å": {"As": [1.53, 2.62]}, "guest_off_its_site_Å": 1.22, "largest_move_of_a_host_atom_Å": 1.11, "the_cell's_moment_μB": 0, "highest_filled_orbital": {"eV": 0.43, "percent_on_the_guest": 1}, "lowest_empty_orbital": {"eV": 2.18, "percent_on_the_guest": 0}}}}, "DD-RSH-CAM": {"moments_and_shares": "Hirshfeld's and Voronoi's, in our DFT code", "nearest_atoms_of_the_replaced_atom_Å": {"As": [2.38, 2.41]}, "by_charge": {"+1": {"nearest_atoms_Å": {"As": [1.52], "Se": [2.92]}, "guest_off_its_site_Å": 0.86, "largest_move_of_a_host_atom_Å": 0.84, "the_cell's_moment_μB": 0, "highest_filled_orbital": {"eV": -0.16, "percent_on_the_guest": 0}, "lowest_empty_orbital": {"eV": 2.0, "percent_on_the_guest": 1}}, "0": {"nearest_atoms_Å": {"As": [1.53, 2.74]}, "guest_off_its_site_Å": 0.92, "largest_move_of_a_host_atom_Å": 0.16, "the_cell's_moment_μB": 1, "moment_on_the_guest_μB": 0.02, "highest_filled_orbital": {"eV": 0.33, "percent_on_the_guest": 5}, "lowest_empty_orbital": {"eV": 1.94, "percent_on_the_guest": 5}}, "-1": {"nearest_atoms_Å": {"As": [1.53, 2.6]}, "guest_off_its_site_Å": 1.22, "largest_move_of_a_host_atom_Å": 1.1, "the_cell's_moment_μB": 0, "highest_filled_orbital": {"percent_on_the_guest": 1}, "lowest_empty_orbital": {"eV": 2.32, "percent_on_the_guest": 0}}}}}, "structure": {"host": {"relaxed_in": "r²SCAN+rVV10", "relaxed_by": "our DFT code", "cell": {"a": 4.322, "b": 9.996, "c": 12.807, "beta": 109.2}, "sites": [["As", "4e", 0.108, 0.1757, 0.4892], ["As", "4e", 0.3747, 0.1973, 0.7645], ["Se", "4e", 0.1281, 0.6193, 0.5974], ["Se", "4e", 0.3178, 0.0911, 0.3468], ["Se", "4e", 0.4401, 0.702, 0.3782]], "starting_structure": "a measured one from the Crystallography Open Database"}, "defect_in_r²SCAN+rVV10": {"supercell_vectors_Å": [[0.0, 9.996, 0.0], [0.104, 0.0, 12.094], [12.967, 0.0, 0.006]], "the_16_nearest_atoms_from_the_guest_by_charge_Å": {"+1": [["As", -0.21, 1.28, -0.83], ["Se", -1.62, 2.28, 0.86], ["As", -2.3, 0.22, 1.88], ["Se", -1.7, 0.23, -2.48], ["Se", 2.61, 2.11, 0.88], ["Se", 0.25, -2.9, -2.02], ["As", 2.76, 0.25, 2.33], ["Se", 2.8, 0.17, -2.37], ["Se", 0.94, 1.09, 3.67], ["Se", -3.94, -0.57, 0.26], ["Se", 0.35, -2.69, 3.29], ["Se", -2.03, -3.75, 0.56], ["As", -0.24, 1.25, -4.14], ["Se", 2.31, -3.76, 0.58], ["As", 4.23, 1.38, -0.82], ["As", -4.47, 1.5, -0.84]], "0": [["As", -0.3, 1.29, -0.8], ["As", 1.89, -0.07, 2.0], ["Se", -1.76, 2.11, 0.95], ["Se", -1.73, 0.06, -2.36], ["As", -2.38, 0.0, 1.94], ["Se", 2.44, 2.03, 0.99], ["Se", 2.61, 0.02, -2.32], ["Se", 0.13, -3.04, -1.96], ["Se", 0.54, 0.95, 3.7], ["Se", -3.96, -0.77, 0.29], ["As", -0.33, 1.08, -4.07], ["As", 4.0, 1.24, -0.72], ["Se", 0.18, -2.86, 3.31], ["Se", 2.19, -3.94, 0.62], ["Se", -2.17, -3.95, 0.61], ["Se", 4.68, -0.8, 0.33]], "-1": [["As", 0.79, 1.25, -0.41], ["As", -1.67, 0.82, 1.81], ["Se", -0.78, 2.74, 0.69], ["As", 2.49, 0.98, 1.49], ["Se", -1.13, 0.71, -2.79], ["Se", -3.2, 0.02, 0.11], ["Se", 0.91, -2.19, -2.22], ["Se", -1.34, -3.17, 0.36], ["Se", 1.01, -2.0, 3.06], ["Se", 1.31, 1.91, 3.38], ["Se", 2.99, -3.03, 0.35], ["As", -3.73, 2.06, -1.01], ["Se", 3.47, 0.96, -2.6], ["As", 0.36, 1.79, -4.22], ["Se", 3.45, 3.07, 0.69], ["Se", -3.4, -2.32, -2.29]]}}}, "notes": {"on all the methods": ["Charges from +1 to −1 were calculated, in a supercell of 60 atoms whose images lie 10.0 Å apart. There, at one mean-value k-point, away from Γ, VASP relaxed 77 defect structures with PBEsol, and then, with r²SCAN+rVV10, the best at each charge that the defect held. A relaxation stops, often at its first step in the second functional, once it is predicted to gain under 4 meV more in the first or 8 meV in the second (16 after its first step), and that gain is counted. One that runs out of steps may have up to 50 meV left. The size correction (after Kumagai and Oba) uses a static permittivity of 7.4 to 14.9 by axis. Of the structures in PBEsol, 28 began from random distortions on the reported site, at charges of +1, 0 and −1. Where PBEsol left other forms near the best there, the lowest few were relaxed in r²SCAN+rVV10 too. Last, four in PBEsol began from the best structure of a nearby charge. That stage, with its finds carried to nearby charges, lowered the first supercell's own state by 0.26 eV at −1. Each of three sites of Se had its own search through the charges. The numbers here are for the site Se1, on which the defect costs least in r²SCAN+rVV10, to within 0.05 eV, at a charge of 0.", "The levels on the other sites are only for information, and are from r²SCAN+rVV10's energies in the first supercell, counted from HSE06's valence-band top. On Se2 it costs 0.29 eV more in mid-gap, and has (+1/0) at 0.88 eV; (0/−1) at 1.27 eV. On Se3 it costs 0.27 eV more in mid-gap, and has (+1/0) at 0.95 eV; (0/−1) at 1.45 eV; (−1/−3) at 1.91 eV.", "Only the nearest neighbours are listed, so longer bonds may be left out.", "An element's sites are numbered in the order in which the structure lists them.", "Every value leaves out spin–orbit coupling, which in r²SCAN+rVV10 hardly changes the host's gap.", "The host was relaxed with its symmetry kept. On a coarser k-mesh that both codes took, VASP's gap with the supercell's PAW files differs from our DFT code's in HSE06 by −0.006 eV (−0.3%), and in DD-RSH-CAM by +0.011 eV (+0.5%).", "DD-RSH-CAM's share of exact exchange comes from the electronic permittivity in r²SCAN, and wasn't made self-consistent. Fitted to the screening in the random-phase approximation on r²SCAN's bands, its inverse range is 1.20 Å⁻¹.", "The search can still miss a lower structure. In 91 settled defects of a random sample, twelve further random starting structures at each charge that they held lowered the least energy at some Fermi level by over 0.1 eV in 11, in r²SCAN's first supercell. The median of those falls was 0.4 eV (17% of the gap), and the largest 1.9 eV. Counting unstable charges too, 27 of 424 states fell by over 0.1 eV. This record's values include no such further random structures.", "At a charge of −1, the stage with random starts replaced the search's earlier state, for a gain of under 0.5 eV. That earlier state didn't go on to any larger supercell or hybrid, where it could be the lower. ", "To scale any error here, 0.1 eV is 5% of this crystal's gap in HSE06. The tests and other runs of ours that the methods' notes cite mostly used earlier builds of the programs."], "on r²SCAN+rVV10": ["Aligned by the mean electrostatic potential, HSE06's valence-band top lies 0.25 eV below r²SCAN+rVV10's, and its conduction-band bottom 0.26 eV above r²SCAN+rVV10's, whose gap is 1.48 eV with the supercell's settings. Unless it is said below, a deep level stays put while those edges move, so its depth changes by that edge's shift.", "With r²SCAN+rVV10, VASP also relaxed the states that are stable or nearly so in a larger supercell, of 120 atoms whose images lie 15.7 Å apart, and corrected them likewise. That changed their energies by +0.03 eV at +1, +0.04 eV at 0 and −0.02 eV at −1. In that cell they and the perfect crystal were last relaxed with four k-points in place of one, which by itself changed their energies by up to 0.02 eV. The results include those changes, while the structures and the relaxation that follows a capture are the first cell's. Any other charge takes the change of the nearest one that was repeated. Counting from the valence-band top, the first cell alone gave (+1/0) at 0.84 eV; (0/−1) at 1.12 eV.", "At a charge of +1, it has 1 As at 1.54 Å, where Se had 2 As at 2.39 to 2.42 Å (of which 1 As is now 3.62 Å away), and lies 0.8 Å off the site, and one As atom has moved 0.8 Å away from the defect's site. At a charge of 0, with one unpaired electron and 65% of the atoms' spin on one As, it has 1 As at 1.55 Å, where Se had 2 As at 2.39 to 2.42 Å (of which 1 As is now 2.75 Å away), and lies 0.9 Å off the site. At a charge of −1, it has 1 As at 1.53 Å, where Se had 2 As at 2.39 to 2.42 Å (of which 1 As is now 3.06 Å away), and lies 1.2 Å off the site, and one As atom has moved 1.1 Å towards the defect's site.", "At a charge of −1 the defect can capture a hole from the valence-band top, which frees 1.06 eV. The atoms then move, by 12.7 amu^½ Å in mass-weighted distance, and give 0.50 eV to phonons, so the emission peaks at 0.57 eV. Of that relaxation, 0.03 eV is the correction for the cell's size, mostly for the ions' polarisation beyond it. The motion and its forces are only those within the cell. By the forces that set off that motion, the phonons' mean energy is 10 meV, and so the Huang–Rhys factor is 49. That makes the band 0.17 eV wide at half its height in the cold, and 0.38 eV at 300 K. The two states' parabolas cross 0.16 eV up, which is the classical barrier to capture without light. Any error in HSE06's gap passes into these energies. Stiff modes rule the phonons' mean energy, so the Huang–Rhys factor is a lower bound. In our tests of an earlier version of this method in GaN, emission peaks were 0.15 to 0.9 eV too low, or 4 to 26% of its gap.", "H₂ is taken as no richer than at 1000 K and 1 bar, and all else is at 0 K.", "The charge 0 is stable by only 0.11 eV, which is within this method's error, so it may not be stable at all.", "The chemical potentials rest on energies at 0 K in r²SCAN+rVV10, by our DFT code, of the elements, the host and any competing phases, each relaxed within its symmetry and searched for lower magnetic states in small cells. Those phases were picked from lists of known and predicted crystals by earlier calculations and learned potentials' estimates, so one may have been missed. Unmeasured cells that seem to be only the host with a little of the guest weren't counted."], "on HSE06": ["Our DFT code then relaxed the perfect cell and three of the defect's structures in HSE06, on the same lattice but without dispersion forces. The perfect cell's atoms moved by up to 0.03 Å, which gained 0.11 eV, and the defect's structures were given the same moves beforehand. The valence-band top and the gap of 2.04 eV are HSE06's by our DFT code for the crystal's own cell, whose atoms were relaxed likewise, but on a k-mesh and with its symmetry kept. That widened the gap by 0.04 eV.", "At each structure's end our DFT code searched for a lower electronic state, with the net spin free. The atoms were held in that search, so it can miss a state that is lower only once they have moved. For the states that count it found none more than 0.03 eV lower.", "With r²SCAN+rVV10, VASP also relaxed the states that are stable or nearly so in a larger supercell, of 120 atoms whose images lie 15.7 Å apart, and corrected them likewise. That changed their energies by +0.03 eV at +1, +0.04 eV at 0 and −0.02 eV at −1. In that cell they and the perfect crystal were last relaxed with four k-points in place of one, which by itself changed their energies by up to 0.02 eV. HSE06 wasn't run in that cell, and its energies at those charges are given the same changes. Any other charge takes the change of the nearest one that was repeated.", "As the Fermi level rises through the gap, the defect's charge goes from +1 to 0, then −1. (+1/0) lies 0.94 eV above the valence-band top and 1.10 eV below the conduction-band bottom. (0/−1) lies 1.12 eV above the valence-band top and 0.91 eV below the conduction-band bottom.", "Counting from the valence-band top, the study from r²SCAN+rVV10's energies, in HSE06's gap of 2.00 eV on r²SCAN's structure, has (+1/0) at 0.85 eV; (0/−1) at 1.06 eV.", "At a charge of +1, it has 1 As at 1.52 Å, where Se had 2 As at 2.38 to 2.41 Å (of which 1 As is now 3.72 Å away), and lies 0.9 Å off the site, and one As atom has moved 0.8 Å away from the defect's site. At a charge of 0, with one unpaired electron and 62% of the atoms' spin on one As, it has 1 As at 1.53 Å, where Se had 2 As at 2.38 to 2.41 Å (of which 1 As is now 2.74 Å away), and lies 0.9 Å off the site. At a charge of −1, it has 1 As at 1.53 Å, where Se had 2 As at 2.38 to 2.41 Å (of which 1 As is now 3.07 Å away), and lies 1.2 Å off the site, and one As atom has moved 1.1 Å towards the defect's site.", "The defect's own relaxation in HSE06 gained 0.03 eV at +1, 0.01 eV at 0 and 0.01 eV at −1.", "At a charge of +1 the defect can capture an electron from the conduction-band bottom, which frees 1.10 eV. Its luminescence isn't settled, since with the atoms held the charge of 0 didn't stay on the defect, so these numbers are only for information. The atoms then move, by 9.6 amu^½ Å in mass-weighted distance, and give 0.74 eV to phonons, so the emission peaks at 0.36 eV. Of that relaxation, 0.02 eV is the correction for the cell's size, mostly for the ions' polarisation beyond it. The motion and its forces are only those within the cell. By the forces that set off that motion, the phonons' mean energy is 11 meV, and so the Huang–Rhys factor is 69. That makes the band 0.21 eV wide at half its height in the cold, and 0.46 eV at 300 K. The two states' parabolas cross 0.04 eV up, which is the classical barrier to capture without light. Any error in HSE06's gap passes into these energies.", "The charge 0 is stable by only 0.09 eV, which is within this method's error, so it may not be stable at all."], "on DD-RSH-CAM": ["Our DFT code then relaxed the perfect cell and three of the defect's structures in DD-RSH-CAM, on the same lattice but without dispersion forces. The perfect cell's atoms moved by up to 0.03 Å, which gained 0.12 eV, and the defect's structures were given the same moves beforehand. The valence-band top and the gap of 2.16 eV are DD-RSH-CAM's by our DFT code for the crystal's own cell, whose atoms were relaxed likewise, but on a k-mesh and with its symmetry kept. That widened the gap by 0.04 eV. DD-RSH-CAM's share of exact exchange falls from 100% at short range to 11% at long range, which is the inverse of the crystal's electronic permittivity, and is half way between at 0.4 Å.", "At each structure's end our DFT code searched for a lower electronic state, with the net spin free. The atoms were held in that search, so it can miss a state that is lower only once they have moved. For the states that count it found none more than 0.03 eV lower.", "With r²SCAN+rVV10, VASP also relaxed the states that are stable or nearly so in a larger supercell, of 120 atoms whose images lie 15.7 Å apart, and corrected them likewise. That changed their energies by +0.03 eV at +1, +0.04 eV at 0 and −0.02 eV at −1. In that cell they and the perfect crystal were last relaxed with four k-points in place of one, which by itself changed their energies by up to 0.02 eV. DD-RSH-CAM wasn't run in that cell, and its energies at those charges are given the same changes. Any other charge takes the change of the nearest one that was repeated.", "As the Fermi level rises through the gap, the defect's charge goes from +1 to 0, then −1. (+1/0) lies 1.01 eV above the valence-band top and 1.15 eV below the conduction-band bottom. (0/−1) lies 1.19 eV above the valence-band top and 0.96 eV below the conduction-band bottom.", "Counting from the valence-band top, the study from r²SCAN+rVV10's energies, in HSE06's gap of 2.0 eV, has (+1/0) at 0.85 eV; (0/−1) at 1.06 eV. That puts (+1/0) 1.15 eV and (0/−1) 0.93 eV below HSE06's conduction-band bottom.", "At a charge of +1, it has 1 As at 1.52 Å, where Se had 2 As at 2.38 to 2.41 Å (of which 1 As is now 3.72 Å away), and lies 0.9 Å off the site, and one As atom has moved 0.8 Å away from the defect's site. At a charge of 0, with one unpaired electron and 62% of the atoms' spin on one As, it has 1 As at 1.53 Å, where Se had 2 As at 2.38 to 2.41 Å (of which 1 As is now 2.74 Å away), and lies 0.9 Å off the site. At a charge of −1, it has 1 As at 1.53 Å, where Se had 2 As at 2.38 to 2.41 Å (of which 1 As is now 3.06 Å away), and lies 1.2 Å off the site, and one As atom has moved 1.1 Å towards the defect's site.", "The defect's own relaxation in DD-RSH-CAM gained 0.03 eV at +1, 0.01 eV at 0 and 0.01 eV at −1.", "At a charge of +1 the defect can capture an electron from the conduction-band bottom, which frees 1.15 eV. Its luminescence isn't settled, since with the atoms held the charge of 0 didn't stay on the defect, so these numbers are only for information. The atoms then move, by 9.6 amu^½ Å in mass-weighted distance, and give 0.73 eV to phonons, so the emission peaks at 0.42 eV. Of that relaxation, 0.02 eV is the correction for the cell's size, mostly for the ions' polarisation beyond it. The motion and its forces are only those within the cell. By the forces that set off that motion, the phonons' mean energy is 11 meV, and so the Huang–Rhys factor is 69. That makes the band 0.21 eV wide at half its height in the cold, and 0.46 eV at 300 K. The two states' parabolas cross 0.06 eV up, which is the classical barrier to capture without light. Any error in DD-RSH-CAM's gap passes into these energies.", "The charge 0 is stable by only 0.09 eV, which is within this method's error, so it may not be stable at all."]}, "run_times": ["HSE06 single point, with a search for lower states, in our DFT code, 2 runs (60 atoms): 745 to 1,272 s each on 8 vCPUs (AMD EPYC, Intel Xeon).", "HSE06 relaxation, with a search for lower states, in our DFT code, 4 runs (60 atoms): 670 to 1,755 s each on 8 vCPUs (AMD EPYC, Intel Xeon).", "HSE06 band edges of the host in our DFT code, 2 runs (20 atoms): 62 to 88 s each on 16 vCPUs (Intel Xeon).", "HSE06 relaxation of the host's own cell in our DFT code (20 atoms): 133 s on 8 vCPUs (Intel Xeon).", "DD-RSH-CAM single point, with a search for lower states, in our DFT code, 2 runs (60 atoms): 676 to 1,173 s each on 8 vCPUs (AMD EPYC).", "DD-RSH-CAM relaxation, with a search for lower states, in our DFT code, 4 runs (60 atoms): 1,298 to 2,379 s each on 8 vCPUs (AMD EPYC, Intel Xeon).", "DD-RSH-CAM band edges of the host in our DFT code, 2 runs (20 atoms): 99 to 171 s each on 16 vCPUs (AMD EPYC, Intel Xeon).", "DD-RSH-CAM relaxation of the host's own cell in our DFT code (20 atoms): 84 s on 8 vCPUs (AMD EPYC).", "HSE06 single point of a reference in our DFT code, 2 runs (2 to 3 atoms): 5 to 26 s each on 8 vCPUs (AMD EPYC).", "r²SCAN+rVV10 single point, with a search for lower states, in our DFT code, 4 runs (60 atoms): 69 to 258 s each on 8 vCPUs (AMD EPYC, Intel Xeon).", "r²SCAN+rVV10 single point of a reference in our DFT code, 2 runs (2 to 3 atoms): 4 to 6 s each on 8 vCPUs (AMD EPYC, Intel Xeon).", "G₀W₀ of the host in our DFT code (20 atoms): 187 s on 16 vCPUs (Intel Xeon).", "G₀W₀ of a doped supercell in our DFT code (60 atoms): 192 s on 16 vCPUs (Intel Xeon)."]}